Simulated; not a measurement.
{"formula": "NiFe2O4", "space_group": "Imma", "property": "the electronic and static permittivities, Born charges and optical vibrations at Γ", "method": {"name": "the dielectric response, starting from the crystal as relaxed in r²SCAN0", "program": "our DFT code", "run_in": "PBEsol+U", "as_run": ["Perturbation theory here doesn't take r²SCAN0 with spin, so the crystal was relaxed again in PBEsol+U, with a U of 3.5 eV on Fe and 6.2 eV on Ni. Its cell is then 1.3% larger, and its gap on the k-mesh is 1.11 eV."], "in_general": "Perturbation theory gives the electronic permittivity and Born charges, without dispersion corrections. Where it can't take the ground state's functional, the crystal is relaxed in another. Harmonic vibrations give the ions' part. Against measurements, r²SCAN's electronic permittivity was typically 5% off (HSE06's 2%), at worst 31% high or 66% low, and the top frequency 3%. Across 120 crystals, r²SCAN's static permittivity was typically 4% off below 20, and 21% above. Our DFT code gives the electrons' response and force constants. A repeat uses VASP. Our own scripts take slopes where VASP gives only forces or Berry phases, impose symmetry and sum rules, find the modes, and apply Gonze and Lee's formulas.", "caveats": ["In our tests on other crystals, without a U, PBEsol's electronic permittivity was typically 10% above measurement, and more at narrow gaps.", "The real crystal is a cubic inverse spinel, with Ni and Fe mixed on the octahedral sites. This is an ordered model of it, in Imma, whose a and b axes lie at 45° to the cube's."]}, "notes": ["Our DFT code calculated the response to a field and the vibrations at Γ by perturbation theory in PBEsol+U, for the relaxed crystal, in its magnetic order."], "values": {"electronic_permittivity": 6.88, "static_permittivity": 15.6, "refractive_index": 2.623, "birefringence": 0.051, "lowest_optical_vibration_at_Γ_in_cm⁻¹": 139, "highest_vibration_at_Γ_without_the_longitudinal_shift_in_cm⁻¹": 677, "highest_vibration_at_Γ_with_the_longitudinal_shift_in_cm⁻¹": 677}, "structure": {"cell": {"a": 5.895, "b": 5.867, "c": 8.281}, "sites": [["Ni", "4a", 0, 0, 0], ["Fe", "4c", 0.25, 0.25, 0.25], ["Fe", "4e", 0, 0.25, 0.6208], ["O", "8h", 0, 0.0149, 0.2486], ["O", "8i", 0.2418, 0.25, 0.01]], "relaxed_in": "r²SCAN0", "starting_structure": "a calculated one from the Materials Project"}, "notes_on_the_results": {"notes": ["Perturbation theory here doesn't take r²SCAN0 with spin, so the crystal was relaxed again in PBEsol+U, with a U of 3.5 eV on Fe and 6.2 eV on Ni. Its cell is then 1.3% larger, and its gap on the k-mesh is 1.11 eV. In our tests on other crystals, without a U, PBEsol's electronic permittivity was typically 10% above measurement, and more at narrow gaps.", "Electronic permittivity ε∞, with the ions held: 6.93 along a, 6.72 along b and 6.99 along c, with a mean of 6.88. Well below the gap and above the vibrations, the mean gives a refractive index of 2.623, and the birefringence is 0.051.", "Born charges in e, as means over directions: Ni +2.00 (principal values +1.61, +2.17 and +2.21), Fe1 +3.85 (principal values +3.32, +3.88 and +4.35), Fe2 +3.26, O1 −2.36 (principal values −3.24, −2.17 and −1.67), O2 −2.19 (principal values −3.20, −1.87 and −1.50).", "Static permittivity, with the ions free and the cell held: 18.2 along a, 13.8 along b and 15.0 along c, with a mean of 15.6. Of the 8.77 that the ions add to the mean, 1.87 comes from the vibration at 321 cm⁻¹ (kinetic energy 54% O, 30% Ni and 16% Fe), 1.10 from that at 363 cm⁻¹ (72% O, 18% Ni and 10% Fe) and 1.00 from that at 358 cm⁻¹ (47% O, 33% Ni and 20% Fe). The lowest vibration that adds 0.1 or more is at 142 cm⁻¹ (67% Fe and 24% Ni), and adds 0.36. The polar vibrations' mean frequency, weighted by what each adds and taken over inverse squares, is 299 cm⁻¹.", "Optical vibrations at Γ, without the longitudinal shift, run from 139 to 677 cm⁻¹, and number 39. The lowest one's kinetic energy is 71% Fe and 21% Ni, and the highest one's 100% O. With the field that a long polar wave brings, the polar vibrations reach 675 cm⁻¹ at most, so the highest frequency is still the 677 of one that isn't polar."]}, "run_times": {"this_calculation": ["Our DFT code, PBEsol+U single point, 2 runs (14 atoms, spin-polarised): 15 s (4×4×4 k-mesh) and 35 s (300 k-points) on 4 vCPUs (AMD EPYC).", "Our DFT code, PBEsol+U relaxation (14 atoms, 4×4×4 k-mesh, spin-polarised, 5 steps): 45 s on 4 vCPUs (AMD EPYC).", "Our DFT code, PBEsol+U single point with band energies (14 atoms, 300 k-points, bands at 93 k-points, spin-polarised): 13 s on 16 vCPUs (AMD EPYC).", "Our DFT code, PBEsol+U single point with band energies (14 atoms, 300 k-points, bands at 4 k-points, spin-polarised): 31 s on 4 vCPUs (AMD EPYC).", "Our DFT code, PBEsol+U DFPT Γ-point phonons, permittivity and Born charges with their ground state (14 atoms, 5×5×5 k-mesh, 6×6×6 k-mesh for the field's response in a reduced basis, spin-polarised): 5.0 min on 16 vCPUs (AMD EPYC).", "Together these used 91 vCPU-minutes."]}}